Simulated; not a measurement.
{"formula": "CaLa5N6", "space_group": "C2/m", "property": "band gap", "method": {"name": "HSE06, without phonons or spin–orbit coupling", "program": "dft", "known_error": "In our tests HSE06 left no gap in two magnets that are measured to have one of about 1 eV or more."}, "notes": ["The calculation keeps the crystal's symmetry, so it could miss a gap that needs orbitals or charges to order, or atoms to pair."], "caution": "The crystal's structure or ground state is in some doubt; see the notes after the results.", "structure": {"cell": {"a": 6.343, "b": 11.305, "c": 6.341, "beta": 107.19}, "sites": [["Ca", "2a", 0, 0, 0], ["La", "2d", 0, 0.5, 0.5], ["La", "4g", 0, 0.3352, 0], ["La", "4h", 0, 0.1632, 0.5], ["N", "4i", 0.2549, 0, 0.7466], ["N", "8j", 0.2451, 0.3295, 0.7468]], "relaxed_in": "r²SCAN", "starting_structure": "a calculated one from the Alexandria database"}, "values": {"band_gap_eV": 0.0, "sizes_of_the_largest_moments_within_atomic_spheres_μB": {"N": 0.23}}, "ground_state": {"method": "r²SCAN", "program": "dft", "energy_above_hull_meV_per_atom": 49, "band_gap_eV": 0.0, "magnetic_order": "antiferromagnetic", "kind_of_order_is_decided_in_this_method": false}, "notes_on_the_results": {"notes": ["The remaining notes are on the crystal's structure and ground state.", "The magnetic order is undecided, since the lowest states are too close to rank with confidence. DFT often gives a metal weak moments that the real one lacks, so this one's may not be real.", "The ground state's Fermi level lies about 0.4 eV below a gap of about 0.4 eV, with 1 hole between them for every 12 atoms."]}, "run_times": {"this_property": ["HSE06 single point with band energies (12 atoms, 80 k-points, bands at 10 k-points, spin-polarised): 72 s on 16 vCPUs (AMD EPYC)."]}}